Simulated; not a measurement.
{"formula": "KIF", "space_group": "I4/mmm", "property": "band gap", "method": {"name": "HSE06, without phonons or spin–orbit coupling, but for the values that name the coupling", "program": "dft", "known_error": "In our tests on 150 semiconductors to which it gave 1 to 4 eV, HSE06 missed the measured gap by 0.3 eV on average, and was up to about 1 eV too narrow in ionic ones."}, "notes": ["The change that spin–orbit coupling makes to the gap is from HSE06 made self-consistent with it.", "In our tests on 16 gaps under 4 eV, HSE06 with the coupling was 0.2 eV narrower than measured on average, and it can be 1 eV narrower in an ionic crystal.", "Coordinates of k are in the reciprocal axes of the conventional cell."], "values": {"band_gap_eV": 1.98, "gap_type": "indirect", "valence_top_at": "zone-boundary point k = (0.5, 0, 0.5)", "conduction_bottom_at": "zone-boundary point k = (0, 0, 1)", "least_direct_gap_eV": 2.27, "least_direct_gap_at": "zone-boundary point k = (0, 0, 1)", "band_gap_with_spin_orbit_eV": 1.93, "gap_type_with_spin_orbit": "direct, or nearly so", "least_direct_gap_with_spin_orbit_eV": 1.93}, "structure": {"cell": {"a": 3.971, "c": 20.497}, "sites": [["K", "4e", 0, 0, 0.1815], ["I", "4e", 0, 0, 0.4333], ["F", "4e", 0, 0, 0.306]], "relaxed_in": "r²SCAN+rVV10", "starting_structure": "a calculated one from the Alexandria database"}, "ground_state": {"method": "r²SCAN+rVV10", "program": "dft", "energy_above_hull_meV_per_atom": 65, "band_gap_eV": 1.25, "band_gap_with_spin_orbit_eV": 1.21, "magnetic_order": "none"}, "run_times": {"this_property": ["HSE06 single point with band energies, 3 runs (6 atoms): from 11 s (25 k-points, bands at 2 k-points) to 28 s (147 k-points, bands at 1 k-point) on 16 vCPUs (Intel Xeon), summing to 58 s.", "HSE06+SOC single point with band energies (6 atoms, 25 k-points, bands at 2 k-points): 44 s on 16 vCPUs (Intel Xeon).", "Together these used 27 vCPU-minutes."]}}